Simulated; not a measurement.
{"formula": "Na2Pb3ThSe6", "space_group": "C2/m", "property": "spin–orbit splittings at the band edges", "method": {"name": "r²SCAN with spin–orbit coupling", "program": "dft", "known_error": "In our tests on 11 semiconductors with no atom heavier than tellurium, r²SCAN's split-off energies were typically 5% under the measured ones (in Carrier and Wei, arXiv:cond-mat/0403409), while its gaps are usually too narrow, and its spin splittings have had only one test against measurement (Sakano et al., arXiv:1205.3005)."}, "notes": ["The bands, and so the gap, were made self-consistent with spin–orbit coupling, with no atom moved.", "The crystal has an inversion, which with time reversal keeps every level twofold, so no band's spins are split.", "Coordinates of k are in the reciprocal axes of the conventional cell.", "The remaining notes are on the crystal's structure and ground state.", "The gap in r²SCAN+rVV10 is typically 20 to 30% too narrow, by our tests.", "With spin–orbit coupling a gap in r²SCAN+rVV10 is usually too narrow, so it needn't be nearer the real one than the gap without."], "values": {"r²SCAN_gap_without_the_coupling_eV": 2.09, "r²SCAN_gap_with_the_coupling_eV": 1.62, "valence_top_at": "zone-boundary point k = (0, 0, 0.5)", "conduction_bottom_at": "zone-boundary point k = (0, 0, 0.5)", "valence_spin_splitting_meV": 0, "valence_spin_splitting_coefficient_α_eV_Å": 0, "conduction_spin_splitting_meV": 0, "conduction_spin_splitting_coefficient_α_eV_Å": 0}, "structure": {"cell": {"a": 7.393, "b": 12.782, "c": 7.5, "beta": 108.84}, "sites": [["Na", "4g", 0, 0.1673, 0], ["Pb", "2c", 0, 0, 0.5], ["Pb", "4h", 0, 0.3339, 0.5], ["Th", "2b", 0, 0.5, 0], ["Se", "4i", 0.261, 0, 0.2454], ["Se", "8j", 0.24, 0.3402, 0.2363]], "relaxed_in": "r²SCAN+rVV10", "starting_structure": "a calculated one from the Alexandria database"}, "ground_state": {"method": "r²SCAN+rVV10", "program": "dft", "energy_above_hull_meV_per_atom": 11, "magnetic_order": "none"}, "notes_on_the_results": {"notes": ["Without the coupling, neither edge is a threefold level that lies clear of the other bands, so no split-off energy is given."]}, "run_times": {"this_property": ["r²SCAN single point, 2 runs (12 atoms): 7 s (3×3×3 k-mesh) and 20 s (5×5×5 k-mesh) on 4 vCPUs (Intel Xeon).", "r²SCAN single point with band energies (12 atoms, 3×3×3 k-mesh, bands at 76 k-points): 11 s on 16 vCPUs (Intel Xeon).", "r²SCAN single point with band energies (12 atoms, 3×3×3 k-mesh, bands at 17 k-points): 11 s on 4 vCPUs (Intel Xeon).", "r²SCAN+SOC single point with band energies (12 atoms, 3×3×3 k-mesh, with a search for the band edges over many further k-points): 11 s on 16 vCPUs (Intel Xeon).", "Together these used 8.4 vCPU-minutes."]}}